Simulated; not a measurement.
{"formula": "Hf3N4", "space_group": "I-43d", "property": "the elastic constants, and the bulk, shear and Young's moduli", "method": {"name": "small strains, starting from the crystal as relaxed in BLYP", "program": "our DFT code", "run_in": "BLYP", "as_run": ["Our DFT code strained the relaxed crystal, in BLYP."], "in_general": "The cell is strained slightly along each independent direction, its atoms are relaxed, and the elastic constants are read from the stresses, in the ground state's own method and magnetic order. The moduli are Hill's means for a dense polycrystal at 0 K. They say how a perfect crystal gives at first, and nothing of when it yields or breaks. Our DFT code, VASP or ABINIT gives the forces and stresses, and our own scripts fit the constants to them. Outside our DFT code they also relax the atoms, and they correct VASP's stress for its cutoff."}, "notes": ["Our DFT code strained the relaxed crystal, in BLYP."], "values": {"bulk_modulus_in_GPa": 128, "shear_modulus_in_GPa": 46, "Young's_modulus_in_GPa": 123}, "structure": {"cell": {"a": 6.853}, "sites": [["Hf", "12a", 0.375, 0, 0.25], ["N", "16c", 0.0584, 0.0584, 0.0584]], "relaxed_in": "BLYP", "starting_structure": "a measured one from the Crystallography Open Database"}, "notes_on_the_results": {"notes": ["Elastic constants in GPa (atoms relaxed under strains of about 1%): C₁₁ = 222, C₁₂ = 80.6, C₄₄ = 33.9.", "A polycrystal, by Hill's mean: bulk modulus 128 GPa, shear modulus 45.8 GPa, Young's modulus 123 GPa, Poisson's ratio 0.34."]}, "run_times": {"this_calculation": ["Our DFT code, BLYP relaxation in a fixed cell for the elastic constants, 3 runs (14 atoms, 5×5×5 k-mesh): from 8 s (1 step) to 50 s (5 steps) on 4 vCPUs, summing to 88 s."]}}